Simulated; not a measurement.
{"series": "The resistance of the Σ29 (730)[001] symmetric tilt boundary in cubic conductors", "what_changes": "the conductor, and with it any crystal structure and the boundary's lowest form, such as which element lies on its plane", "about": "These values are gathered from the members' own records, and the series may have further members that aren't given here. A pair of members is compared in the methods that have both. The methods disagree on it if two put it in opposite orders, each by more than any stated margin, and it's otherwise too close to tell if one is within that margin. Signs are counted likewise. A percentage is null where the mean size is within the margin. Agreement between methods doesn't show that they're right.", "quantities": [{"quantity": "the specific resistance at 300 K, in fΩ m²", "methods_and_checks": [{"for": ["Cu (fcc)", "Al (fcc)", "Mo (bcc)", "Nb (bcc)", "Rh (fcc)"], "about": "Landauer transmission from plane-wave DFT, in r²SCAN, PBEsol and LAK (the meta-GGA of Lebeda, Aschebrock and Kümmel), across one flat, ordered boundary that r²SCAN relaxed from potentials' proposals. The resistance leaves out the perfect crystals' ballistic one. This method missed its lab check. As a share of what measured polycrystals show for each boundary crossed, which is itself uncertain by up to twofold, the median resistance of clean coincidence boundaries was about 90% in Al, 20% in Cu and 20% in Ni. Against less certain measurements it was about 50% in Au and 80% in Mo. Aluminium's coherent twin resisted 9 times as much as in its one measurement, in each of two programs. Earlier studies by this method missed too, as real boundaries in bulk metals resisted more than the calculated ones."}, {"for": ["Ir (fcc)", "Ta (bcc)", "W (bcc)"], "about": "Landauer transmission from plane-wave DFT, in r²SCAN, PBEsol, LAK (the meta-GGA of Lebeda, Aschebrock and Kümmel) and PBEsol+SOC (with spin–orbit coupling), across one flat, ordered boundary that r²SCAN relaxed from potentials' proposals. The resistance leaves out the perfect crystals' ballistic one. This method missed its lab check. As a share of what measured polycrystals show for each boundary crossed, which is itself uncertain by up to twofold, the median resistance of clean coincidence boundaries was about 90% in Al, 20% in Cu and 20% in Ni. Against less certain measurements it was about 50% in Au and 80% in Mo. Aluminium's coherent twin resisted 9 times as much as in its one measurement, in each of two programs. Earlier studies by this method missed too, as real boundaries in bulk metals resisted more than the calculated ones."}, {"for": ["TiN (rock salt)"], "about": "Landauer transmission from plane-wave DFT, in r²SCAN, PBEsol and LAK (the meta-GGA of Lebeda, Aschebrock and Kümmel), across one flat, ordered boundary that r²SCAN relaxed from potentials' proposals. The resistance leaves out the perfect crystals' ballistic one. We found no usable measurement of the resistance of a boundary or fault in such a compound. On elemental metals' clean boundaries this method missed its lab check, as in earlier studies, since real polycrystals resisted up to several times as much."}, {"for": ["V (bcc)"], "about": "The resistance leaves out the perfect crystals' ballistic one. This method missed its lab check. As a share of what measured polycrystals show for each boundary crossed, which is itself uncertain by up to twofold, the median resistance of clean coincidence boundaries was about 90% in Al, 20% in Cu and 20% in Ni. Against less certain measurements it was about 50% in Au and 80% in Mo. Aluminium's coherent twin resisted 9 times as much as in its one measurement, in each of two programs. Earlier studies by this method missed too, as real boundaries in bulk metals resisted more than the calculated ones."}], "members": [{"member": "Cu (fcc)", "r²SCAN": 0.15, "PBEsol": 0.148, "LAK": 0.154}, {"member": "Al (fcc)", "r²SCAN": 0.396, "PBEsol": 0.348, "LAK": 0.411}, {"member": "Ir (fcc)", "note": "In the transmission's longer slab r²SCAN leaves a force of 0.11 eV/Å on a relaxed atom.", "r²SCAN": 0.681, "PBEsol": 0.672, "LAK": 0.716, "PBEsol+SOC": 0.714}, {"member": "Mo (bcc)", "r²SCAN": 1.11, "PBEsol": 1.06, "LAK": 1.17}, {"member": "Nb (bcc)", "note": "The bicrystal in which it was searched was distorted even in its grains' middles, so thicker grains may have another form.", "r²SCAN": 0.63, "PBEsol": 0.607, "LAK": 0.659}, {"member": "Rh (fcc)", "r²SCAN": 0.454, "PBEsol": 0.464, "LAK": 0.443}, {"member": "Ta (bcc)", "r²SCAN": 0.791, "PBEsol": 0.732, "LAK": 0.879, "PBEsol+SOC": 0.746}, {"member": "TiN (rock salt)", "note": "In the transmission's longer slab r²SCAN leaves a force of 0.17 eV/Å on a relaxed atom.", "r²SCAN": 1.66, "PBEsol": 1.59, "LAK": 1.69}, {"member": "V (bcc)"}, {"member": "W (bcc)", "note": "In the transmission's longer slab r²SCAN leaves a force of 0.11 eV/Å on a relaxed atom.", "r²SCAN": 1.79, "PBEsol": 1.64, "LAK": 2.07, "PBEsol+SOC": 1.98}]}]}